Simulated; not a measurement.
{"formula": "CaAu2Si2", "space_group": "I4/mmm", "property": "surface energy and work function", "of": {"face": "(0 0 1)", "terminations": ["Ca, with Si at 1.15 Å beneath it as cut", "Si, with 2 Au at 1.36 Å beneath it as cut"]}, "method": {"name": "r²SCAN on a slab", "program": "dft", "known_error": "In our r²SCAN tests, work functions were 0.2 eV too low on average and up to 0.7 (37 faces of 16 crystals), and five elements' mean surface energies within 21% of measurement; compounds' are untested."}, "notes": ["The surface stress is rough: in our test on one face of a metal, it went from 0.8 to 1.9 N/m with the mesh and the thickness.", "The cut breaks 21.3 Ca–Au (3.32 Å), 21.3 Ca–Si (3.27 Å) and 5.3 Si–Si (2.31 Å) bonds per nm², for the two new faces together.", "The slab's two sides differ, so its energy and stress are their means, and any pair of numbers is in the order of the terminations.", "The slab is bare and stoichiometric. A learned potential (PET-OMat) chose its cut and starting positions, from which r²SCAN relaxed it, with its middle held. A reconstruction may have been missed, and no other thickness was tried.", "The values leave out spin–orbit coupling."], "values": {"mean_surface_energy_J_per_m2": 1.34, "work_function_eV": [2.6, 4.62], "mean_tensile_surface_stress_averaged_over_directions_N_per_m": -0.8, "outer_atoms_move_out_from_slab_middle_A": [{"Ca": -0.29}, {"Si": -0.33}]}, "structure": {"cell": {"a": 4.329, "c": 10.056}, "sites": [["Ca", "2a", 0, 0, 0], ["Au", "4d", 0, 0.5, 0.25], ["Si", "4e", 0, 0, 0.3851]], "relaxed_in": "r²SCAN", "starting_structure": "a calculated one from the Materials Project", "slab": {"atoms": 30, "thickness_A": 15.1, "surface_cell": {"a": 4.33, "b": 8.66, "gamma": 90.0}}}, "ground_state": {"method": "r²SCAN", "program": "dft", "energy_above_hull_meV_per_atom": 0, "magnetic_order": "none"}, "notes_on_the_results": {"notes": ["Relaxing doubles the face's cell.", "Another cut of this face gives 1.18 J/m²."]}, "run_times": {"this_property": ["The learned potential PET-OMat, first guess at the structure, which DFT may not use (5 atoms): 10 s on 4 vCPUs (AMD EPYC).", "The learned potential PET-OMat, screening and relaxations of candidate slabs, 3 runs (at most 112 atoms): from 34 s (1 face) to 2.2 min (12 faces) on 16 vCPUs (Intel Xeon), summing to 3.6 min.", "r²SCAN relaxation in a fixed cell, 5 runs (cell with vacuum): from 16 s (15 atoms, 81 k-points, 4 steps) to 69 s (30 atoms, 45 k-points, 5 steps) on 16 vCPUs (AMD EPYC), summing to 3.6 min.", "r²SCAN single point, 7 runs: from 20 s (10 atoms, 1,105 k-points) to 91 s (30 atoms, 91 k-points, cell with vacuum) on 16 vCPUs (AMD EPYC), summing to 5.3 min.", "r²SCAN single point, 3 runs (5 atoms): from 15 s (13×13×13 k-mesh) to 56 s (2,275 k-points) on 4 vCPUs (AMD EPYC), summing to 1.8 min.", "Together these used 3.5 vCPU-hours.", "These runs were for 5 cuts of its faces together."]}}